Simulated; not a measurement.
{"formula": "BaPt2CuZn4", "space_group": "R-3m", "property": "plasma frequency and Fermi velocity", "method": {"name": "r²SCAN", "program": "The DFT code and BoltzTraP2 26.3.1", "known_error": "In our tests on 28 metals, its plasma frequencies missed the measured ones by 13% in the median and were mostly too high, most of all in the magnets Fe and FeSn, at 1.7 and 2.6 times the measured."}, "notes": ["BoltzTraP2 interpolated the bands from 144 irreducible k-points. The sums over the Fermi surface are at 300 K, without spin–orbit coupling. The plasma frequency is Drude's, unscreened. All electrons are taken to have one mean free path λ, which isn't calculated. Correlations that make electrons heavier are left out."], "structure": {"cell": {"a": 4.282, "c": 27.987}, "sites": [["Ba", "3a", 0, 0, 0], ["Pt", "6c", 0, 0, 0.2277], ["Cu", "3b", 0, 0, 0.5], ["Zn", "6c", 0, 0, 0.1339], ["Zn", "6c", 0, 0, 0.4136]], "relaxed_in": "r²SCAN", "starting_structure": "a calculated one from the Alexandria database"}, "values": {"plasma_frequency_eV": 4.16, "rms_fermi_velocity_1e5_m_per_s": 4.72, "resistivity_times_mean_free_path_1e-16_ohm_m2": 14.9, "lowest_plasma_frequency_eV": 2.93, "highest_plasma_frequency_eV": 4.65, "resistivity_times_mean_free_path_along_best_axis_1e-16_ohm_m2": 12.0, "resistivity_times_mean_free_path_along_worst_axis_1e-16_ohm_m2": 29.5}, "ground_state": {"method": "r²SCAN", "program": "dft", "energy_above_hull_meV_per_atom": 92, "magnetic_order": "none"}, "notes_on_the_results": {"notes": ["The plasma frequency is 4.65 eV in the ab plane and 2.93 along c, with a root mean square of 4.16. On their own k-mesh, these sums have 0.55 states per eV and atom at the Fermi level.", "The resistivity times λ is 12.0 × 10⁻¹⁶ Ω m² in the ab plane and 29.5 along c, with a harmonic mean of 14.9."]}, "run_times": {"this_property": ["r²SCAN single point with band energies (8 atoms, 392 k-points, bands at 66 k-points): 26 s on 4 vCPUs (AMD EPYC).", "r²SCAN single point with band energies, 2 runs (8 atoms, 392 k-points): 13 s (bands at 144 k-points) and 18 s (bands at 320 k-points) on 16 vCPUs (Intel Xeon).", "BoltzTraP2, band interpolation and Boltzmann transport, 2 runs (8 atoms, 5 bands): 7 s (66 irreducible k-points) and 7 s (144 irreducible k-points) on 4 vCPUs (AMD EPYC).", "Together these used 11 vCPU-minutes."]}}